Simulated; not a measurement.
{"formula": "Bi3W2SbO12", "space_group": "P1", "property": "spin–orbit splittings at the band edges", "method": {"name": "r²SCAN with spin–orbit coupling", "program": "dft", "known_error": "In our tests on 11 semiconductors with no atom heavier than tellurium, r²SCAN's split-off energies were typically 5% under the measured ones (in Carrier and Wei, arXiv:cond-mat/0403409), while its gaps are usually too narrow, and its spin splittings have had only one test against measurement (Sakano et al., arXiv:1205.3005)."}, "notes": ["The bands, and so the gap, were made self-consistent with spin–orbit coupling, with no atom moved.", "Coordinates of k are in the reciprocal axes of the conventional cell."], "structure": {"cell": {"a": 5.466, "b": 5.514, "c": 8.752, "alpha": 108.64, "beta": 89.99, "gamma": 90.58}, "sites": [["Bi", "1a", 0, 0, 0], ["Bi", "1a", 0.0536, 0.3608, 0.6887], ["Bi", "1a", 0.5027, 0.8547, 0.6869], ["W", "1a", 0.0215, 0.7261, 0.3414], ["W", "1a", 0.5266, 0.2282, 0.34], ["Sb", "1a", 0.5604, 0.4882, 0.9894], ["O", "1a", 0.1015, 0.9047, 0.556], ["O", "1a", 0.2456, 0.7313, 0.8326], ["O", "1a", 0.2402, 0.4771, 0.3058], ["O", "1a", 0.2977, 0.9818, 0.3031], ["O", "1a", 0.3091, 0.2354, 0.839], ["O", "1a", 0.4478, 0.402, 0.5556], ["O", "1a", 0.5907, 0.2005, 0.1239], ["O", "1a", 0.7489, 0.7153, 0.8455], ["O", "1a", 0.789, 0.0612, 0.3757], ["O", "1a", 0.753, 0.5637, 0.3808], ["O", "1a", 0.7968, 0.2287, 0.8515], ["O", "1a", 0.9534, 0.6885, 0.1253]], "relaxed_in": "r²SCAN", "starting_structure": "a calculated one from the Materials Project"}, "values": {"r²SCAN_gap_without_the_coupling_eV": 2.09, "r²SCAN_gap_with_the_coupling_eV": 2.0, "valence_top_at": "near k = (0.47, −0.43, 0.69)", "conduction_bottom_at": "near k = (0.17, 0.02, 0.48)", "valence_spin_splitting_meV": 21, "conduction_spin_splitting_meV": 220, "conduction_spin_splitting_coefficient_α_eV_Å": 0.7}, "ground_state": {"method": "r²SCAN", "program": "dft", "energy_above_hull_meV_per_atom": 8, "magnetic_order": "none"}, "notes_on_the_results": {"notes": ["Without the coupling, neither edge is a threefold level that lies clear of the other bands, so no split-off energy is given.", "Spins at the valence edge: the band's two branches lie 21 meV apart. The edge lies 0.194 Å⁻¹ from the zone-boundary point k = (0.5, −0.5, 0.5), where time reversal makes them meet, and 20 meV higher than the band there. The mean of the two branches is higher at the edge too, and without the coupling the edge already lies 0.15 Å⁻¹ from that point. So it has been moved by something besides the splitting, and no linear coefficient describes it. Close to that point the band's branches part by 2αk, with α of 0.11 eV Å roughly along [1 −3 −1], under 0.05 roughly along [3 1 0], and next to nothing at right angles to both, which doesn't count as the edge's.", "Spins at the conduction edge: the band's two branches lie 215 meV apart. The edge lies 0.193 Å⁻¹ from the zone-boundary point k = (0, 0, 0.5), where time reversal makes them meet, and 107 meV lower than the band there. Near that point they part by 2αk, with a linear coefficient α of 0.70 eV Å roughly along [1 0 0], 0.08 roughly along [0 0 1], and next to nothing at right angles to both. The spins keep mostly to one axis, along [0 1 2]. Their component along it makes up 99% of their squared length, with each direction of k weighted by its splitting squared. Rashba's pattern makes up 39% of the spins' squared length, with the same weights.", "The remaining notes are on the crystal's structure and ground state.", "Without spin–orbit coupling, a wide gap in r²SCAN of an oxide of Bi is typically within about 10% of the measured edge of absorption."]}, "run_times": {"this_property": ["r²SCAN+SOC single point with band energies (18 atoms, 36 k-points, with a search for the band edges over many further k-points): 76 s on 16 vCPUs (AMD EPYC)."]}}